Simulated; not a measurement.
{"step": "Ir(cyclo[CCHCHCHCH])(CO)2* → Ir(CO)2* + cyclo[CCHCHCHCH]*", "face": "Ir(100)", "about": "Part of a network of reactions for the thermal atomic layer deposition of Ir on itself. The slab was cut from the crystal at rev-vdW-DF2's lattice (a = 3.859 Å), and is 7.7 Å thick, with its lowest 60% of atoms held. In rev-vdW-DF2 its surface energy is 22% above that of the lowest face that was tried, (111). In rev-vdW-DF2's tests of this slab with Cl, CO and an adatom, a finer k-mesh than the energies' moved an energy of adsorption by up to 0.009 eV (0.5%), a wider cell (where the site was the same) by 0.02 eV (0.9%), and more held layers by 0.06 eV (3.3%), where the percentages are of those energies' mean size. This face is as it was cut. A real clean Ir(100) takes on a denser, nearly hexagonal top layer, which many adsorbates undo, and which wasn't calculated.", "method": "Plane-wave PAW DFT in our DFT code. rev-vdW-DF2 made the structures and vibrations, from starts that learned potentials proposed, and r²SCAN+rVV10, optB88-vdW and RPBE are single points on those structures. optB88-vdW is close kin to rev-vdW-DF2, so their agreement shows little, and RPBE has no dispersion, so it binds large fragments too weakly. A star marks what is adsorbed. Each fragment is alone in its cell on a clean face, where a film that grows is crowded and rough. Energies are electronic, with no zero-point energy unless they say so. The slab is Ir125, with its lowest 75 atoms held, in a cell of 1.86 nm² by 25 Å, with a dipole correction. Its k-mesh is 2×2 shifted for structures and 3×3 shifted for energies, which are extrapolated from a Gaussian smearing of 0.2 eV. Each energy had a search for lower electronic states. rev-vdW-DF2's also tested for a magnet, and the other methods have spin only where it found one. Wavenumbers are with the slab held still, so by the reduced mass the stretch of a bond to one of its atoms is too low, by up to about half where that atom is much the lighter. Reactants and products are each at their lowest found, and apart, from runs that aren't among those timed here. Atoms count as bonded within 1.22 times the sum of their covalent radii plus 0.1 Å, and hollows of different stacking aren't told apart.", "search": "The learned potential PET-MAD began 32 scans, and refined the lowest, which it also tried at 24 other places. Another learned potential climbed from 32 copies of the lowest tops. DFT tried 3 of the lowest paths, and a lower one may exist. Moves between sites and conformers are taken to be faster than the step. One calculator jumped between all these structures, which is the likely cause of any warning on its trajectory's energy.", "known_errors": ["Against 15 barriers of small molecules on Ru, Rh, Ir and NiAl, derived from measurements (three are those of functionals that match molecular beams, one of them RPBE), the mean absolute error was 0.41 eV (46% of the mean size) in rev-vdW-DF2, 0.50 (55%) in r²SCAN+rVV10, 0.35 (39%) in optB88-vdW and 0.16 (18%) in RPBE. On average rev-vdW-DF2 put the 7 from the gas 0.56 eV (77%) too low, the 5 splittings on the surface 0.29 eV (31%) too low and the 3 recombinations 0.28 eV (22%) too high. In rev-vdW-DF2, 29 differences between them of over 0.2 eV (0.87 on average) were 58% off, and 86% had the right sign. So rev-vdW-DF2 missed our pass mark (0.2 eV and 25%, with differences under 50% off and 85% right in sign). RPBE met it. Trends between faces are barely tested. No measured case had a halogen, a precursor or a large ligand, or was on Mo or a silicide.", "In all 26 whole reactions that were checked against tabulated enthalpies (of metal halides, carbonyls and RuO₄), all four methods put the way from the gaseous precursor to the film too far uphill, by a mean 1.6 to 1.9 eV a molecule (47% to 57% of the mean size). Their spread doesn't show this error, and how it's shared among the steps is unknown.", "A random 162 steps were searched again on PET-MAD alone, about three times as hard and from another seed. In rev-vdW-DF2 its top was over 0.1 eV lower (about 14% of a typical barrier) in 24, and that much higher in 11. Only 10 of the lower ones were converged saddles that lead to the products, and those were at most 0.5 eV lower.", "As a test of the program alone, VASP made r²SCAN+rVV10 single points on the same structures for 1099 steps of smaller fragments without spin. Its barriers differed from our DFT code's by a mean 0.004 eV (0.6% of their mean size), and by at most 0.03."], "outcome": "The top is a saddle that was converged on DFT's forces, with a negative curvature along its mode. DFT relaxations from its two sides gave the structures before and after it. Those could stop at 0.05 eV/Å, so either may be a shelf and no true minimum.", "top_above_the_reactants_eV": {"rev-vdW-DF2": 0.75, "r²SCAN+rVV10": 0.8, "optB88-vdW": 0.73, "RPBE": 0.72, "range": "0.08 eV, 11% of their mean size (0.07 eV without RPBE)"}, "reaction_energy_eV": {"rev-vdW-DF2": 0.52, "r²SCAN+rVV10": 0.55, "optB88-vdW": 0.45, "RPBE": 0.31, "range": "0.24 eV, 52% of their mean size (0.10 eV without RPBE)", "signs": "agree"}, "rates": {"about": "By transition-state theory, at kT/h over the highest in free energy of the top and the two sides, with no tunnelling, diffusion or count of equivalent paths. Where two fragments meet, a constant is per site, and is to be multiplied by both coverages. The adsorbate's atoms vibrate harmonically on a rigid slab, with imaginary modes and those under 50 cm⁻¹ raised to that, which understates the entropy of what is loosely bound.", "°C": [200, 300, 400], "forward": {"rev-vdW-DF2_zero_point_change_to_the_top_eV": -0.03, "rev-vdW-DF2_prefactor_over_the_top_at_300_°C_per_s": "9.5e+12", "log10_rate_constant_per_s": {"rev-vdW-DF2": [5.3, 6.7, 7.6], "r²SCAN+rVV10": [4.8, 6.3, 7.3], "optB88-vdW": [5.5, 6.8, 7.7], "RPBE": [5.6, 6.9, 7.8], "range": [0.8, 0.6, 0.5], "range_without_RPBE": [0.7, 0.5, 0.4]}}, "backward": {"rev-vdW-DF2_zero_point_change_to_the_top_eV": -0.03, "rev-vdW-DF2_prefactor_over_the_top_at_300_°C_per_s": "2.0e+12", "log10_rate_constant_per_s": {"rev-vdW-DF2": [10.1, 10.5, 10.8], "r²SCAN+rVV10": [9.9, 10.4, 10.7], "optB88-vdW": [9.5, 10.0, 10.4], "RPBE": [8.2, 8.9, 9.4], "range": [1.9, 1.6, 1.4], "range_without_RPBE": [0.6, 0.5, 0.4]}}}, "in_rev-vdW-DF2": {"apart": {"Ir(cyclo[CCHCHCHCH])(CO)2*": "Ir to 4 Ir; C to 1 Ir (×6)", "Ir(CO)2*": "Ir to 4 Ir", "cyclo[CCHCHCHCH]*": "C to 1 Ir (×5)"}, "along_the_path": {"before": {"eV_against_the_top_on_the_structures_mesh": -0.63, "parting_Ir1–C2_Å": 2.11, "bonded": "Ir to 4 Ir; C to 1 Ir (×6)"}, "top": {"eV_against_the_top_on_the_structures_mesh": 0.0, "parting_Ir1–C2_Å": 2.88, "bonded": "Ir to 4 Ir; C to 1 Ir (×6)"}, "after": {"eV_against_the_top_on_the_structures_mesh": -0.03, "parting_Ir1–C2_Å": 3.18, "bonded": "Ir to 4 Ir; C to 2 Ir; C to 1 Ir (×5)"}}, "at_the_top": {"bonds_to_the_slab_Å": {"Ir1–Ir(s)": [2.66, 2.66, 2.71, 2.71], "C2–Ir(s)": [1.98], "C3–Ir(s)": [2.17], "C5–Ir(s)": [2.15], "C7–Ir(s)": [2.37], "C9–Ir(s)": [2.16], "C11–Ir(s)": [2.07]}, "own_bonds_Å": {"C2–C3": 1.49, "C3–C5": 1.51, "C5–C7": 1.47, "C2–C9": 1.46, "C7–C9": 1.44, "Ir1–C11": 2.0, "C11–O12": 1.18, "Ir1–C13": 1.86, "C13–O14": 1.16}, "bader_charge_e": -0.36, "bader_charges_e": {"Ir1": 0.26, "C2": -0.19, "C3": -0.11, "C5": -0.09, "C7": -0.07, "C9": -0.1, "C11": 0.81, "O12": -1.07, "C13": 0.93, "O14": -1.09}, "work_function_eV": {"clean": 5.81, "with_it": 5.54}, "d_band_centre_of_the_bonded_atoms_when_clean_eV": -2.03, "largest_move_of_a_slab_atom_Å": 0.18, "wavenumbers_cm-1": "58i 32 45 55 81 91 117 123 199 207 288 292 377 384 410 429 434 467 509 554 591 741 756 782 813 847 892 909 939 990 1034 1094 1146 1231 1283 1316 1791 1978 2980 3038 3096 3112", "structure_Å": "Ir1 0.00 0.00 1.89; C2 1.86 2.20 1.77; C3 3.34 2.21 1.93; H4 3.75 1.50 2.67; C5 3.69 3.67 2.09; H6 4.55 3.96 2.69; C7 2.42 4.39 2.27; H8 2.37 5.41 2.66; C9 1.31 3.49 2.20; H10 0.32 3.65 2.63; C11 -1.48 1.31 2.17; O12 -2.09 1.82 3.05; C13 -0.11 -1.14 3.35; O14 -0.19 -1.87 4.25; Ir(s) -1.36 -1.36 0.05; Ir(s) -1.43 1.46 0.10; Ir(s) 1.39 -1.35 0.00; Ir(s) 1.40 1.32 0.05; Ir(s) 4.09 1.43 0.05; Ir(s) 4.13 4.15 0.05; Ir(s) 1.35 4.20 0.17"}}, "notes": ["Whatever has over nine atoms other than H is in a wider cell than the rest. Each energy is taken against its own cell's clean slab."], "doubts": ["Some of these results are doubtful; see the notes after them."], "notes_on_the_results": {"doubts": ["Ir(cyclo[CCHCHCHCH])(CO)2* has a ring that lies on the slab, and holds its Ir by only one carbon, so it's well on the way to splitting."]}, "run_times": ["a search for a fragment's poses with the learned potential PET-MAD (139 atoms): 2,571 s on 16 vCPUs (Intel Xeon).", "a search for a step's saddles with the learned potential PET-MAD (139 atoms): 1,694 s on 16 vCPUs (AMD EPYC).", "rev-vdW-DF2 search for a saddle and its ends in our DFT code, with the learned potential PET-MAD choosing the steps, 2 runs (139 atoms): 488 to 4,024 s each on 16 vCPUs (AMD EPYC).", "rev-vdW-DF2 relaxation of a slab in our DFT code (125 atoms): 186 s on 16 vCPUs (Intel Xeon).", "a run of our DFT code that needed more memory, 2 runs (125 to 139 atoms): 348 to 450 s each on 16 vCPUs (AMD EPYC, Intel Xeon).", "rev-vdW-DF2 single point on a slab in our DFT code, with a search for lower electronic states, 2 runs (125 to 139 atoms): 398 to 863 s each on 32 vCPUs (AMD EPYC, Intel Xeon).", "r²SCAN+rVV10 single point on a slab in our DFT code, with a search for lower electronic states, 2 runs (125 to 139 atoms): 405 to 487 s each on 16 vCPUs (AMD EPYC).", "optB88-vdW single point on a slab in our DFT code, with a search for lower electronic states, 2 runs (125 to 139 atoms): 155 to 622 s each on 16 vCPUs (AMD EPYC, Intel Xeon).", "RPBE single point on a slab in our DFT code, with a search for lower electronic states, 2 runs (125 to 139 atoms): 208 to 231 s each on 16 vCPUs (AMD EPYC, Intel Xeon).", "rev-vdW-DF2 single point on a slab in our DFT code, with a search for lower electronic states (125 atoms): 291 s on 16 vCPUs (Intel Xeon).", "searches for saddles and their ends with a learned potential, and not DFT (139 atoms): 14 s on one shared H100.", "rev-vdW-DF2 force constants of an adsorbate by finite differences in our DFT code, 3 runs (139 atoms): 2,761 to 3,896 s each on 16 vCPUs (Intel Xeon)."]}